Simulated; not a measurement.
{"formula": "IrAsTe", "space_group": "P2_13", "property": "electronic permittivity and Born charges", "method": {"name": "HSE06 perturbation theory, with the ions held, on the structure from r²SCAN", "program": "dft", "known_error": "In our tests of HSE06 on 19 crystals without moments, the electronic permittivity was typically 2% from the measured one, and at worst 35% too low."}, "notes": ["The indices and the reflectance, at normal incidence, hold well below the gap and above the vibrations, and the polarisability is by Clausius and Mossotti's relation.", "Tensors have x along a and y in the plane of a and b, and a Born tensor is that of the atom at its site's listed position, with a row for each direction of the field.", "The structure's stability wasn't tested in HSE06.", "The values leave out spin–orbit coupling."], "caution": "Some of these results are doubtful; see the notes after them.", "structure": {"cell": {"a": 6.204}, "sites": [["Ir", "4a", 0.0111, 0.0111, 0.0111], ["As", "4a", 0.6221, 0.6221, 0.6221], ["Te", "4a", 0.3784, 0.3784, 0.3784]], "relaxed_in": "r²SCAN", "starting_structure": "a calculated one from the Materials Project"}, "values": {"electronic_permittivity": 15.6, "refractive_index": 3.94, "principal_refractive_indices": [3.944, 3.944, 3.944], "birefringence": 0.0, "reflectance_below_the_gap": 0.355, "electronic_polarisability_Å3_per_formula_unit": 11.8, "electronic_permittivity_tensor": [[15.6, 0, 0], [0, 15.6, 0], [0, 0, 15.6]], "born_charges_e": [{"site": "Ir", "mean": -4.21, "tensor": [[-4.21, -0.85, -0.38], [-0.38, -4.21, -0.85], [-0.85, -0.38, -4.21]]}, {"site": "As", "mean": 2.54, "tensor": [[2.54, 0.4, 0.23], [0.23, 2.54, 0.4], [0.4, 0.23, 2.54]]}, {"site": "Te", "mean": 1.67, "tensor": [[1.67, 0.28, 0.14], [0.14, 1.67, 0.28], [0.28, 0.14, 1.67]]}]}, "ground_state": {"method": "r²SCAN", "program": "dft", "energy_above_hull_meV_per_atom": 0, "magnetic_order": "none"}, "notes_on_the_results": {"notes": ["Where the gap without exact exchange is narrow or closed, as it is here, HSE06's electronic permittivity can be far off.", "The remaining notes are on the crystal's structure and ground state.", "Without spin–orbit coupling, a narrow gap in r²SCAN of a compound of Sb, Te, Hg or Tl can be too wide as well as too narrow."]}, "run_times": {"this_property": ["HSE06 single point (12 atoms, 3×3×3 k-mesh): 14 s on 16 vCPUs (AMD EPYC).", "HSE06 DFPT permittivity and Born charges with their ground state (12 atoms, 3×3×3 k-mesh, further k-points of its own for the field's response): 4.7 min on 16 vCPUs (Intel Xeon).", "Together these used 78 vCPU-minutes."]}}